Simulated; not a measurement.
{"material": "amorphous Hf₂Si₂O₅N₂", "defect": "Ru in place of Hf", "method": "These results are calculated by density functional theory, in the hybrid HSE06 unless a key names another functional. The film is modelled by 6 periodic cells, with no surface, which were chosen from 12 for a low energy, a wide gap and few dangling bonds. First the learned potential PET-MAD-S 1.6 quenched them from the melt at about 70 K/ps, with springs to keep hot anions from pairing. r²SCAN then aged each by keeping whichever of over 100 local disturbances lowered it, and r²SCAN+rVV10 relaxed it to zero stress. Plain r²SCAN then relaxed its atoms once more. Each site is a random Hf atom of a cell. The film only relaxes about the defect, and isn't melted or annealed with it, so an impurity that was there during growth may be bonded otherwise. Our plane-wave PAW DFT code relaxed each charge at fixed volume and spin, first in r²SCAN (500 eV) from distorted starts and from the neighbouring charges' structures, and then in HSE06 (450 eV) from the best of those, at Γ. Spin–orbit coupling and zero-point motion are left out. Charged cells have Kumagai and Oba's correction, and vertical levels that of Gake et al., both in our own code, with the film's dielectric constants from perturbation theory in r²SCAN, at Γ in one to three of its cells.", "known_error": "In our tests, mostly on vacancies, H and main-group guests in oxides and nitrides, a site's thermodynamic level in HSE06 moved by 0.05 eV in VASP at the same structures (root mean square), by 0.2 in a cell four times as large, and by 0.2 with 60% more starts, which moved a mean of six sites by 0.1. Most hardly moved, and a few by 1 eV or more. Those starts moved HSE06's vertical levels by 0.4 eV, and formation energies in both HSE06 and r²SCAN by 0.2, apart from two sites in Si₃N₄. Where we compared them, HSE06's gaps of such cells lay from about 1.5 eV under measured ones (SiO₂ and AlN) to about 1 over (Nb₂O₅), so whether a level near an edge is in a real film's gap isn't settled.", "check_against_measurements": "We found no measured level of an identified defect in an amorphous nitride. In HSE06, eleven vertical levels in amorphous oxides were 0.9 eV from measured absorption, photoemission and detrapping energies (root mean square), which misses our bar of 0.6, though an absorption also has the attraction that these leave out. The error in a change was 1.2 eV, against 2.1 for predicting none. HSE06's thermodynamic levels in two silicate glasses failed against redox potentials in melts: under 80% of pairs were in order, and changes were worse than predicting none. A melt compensates each charge and these cells don't, and the errors follow the defect's charge, by about 1 eV for each unit.", "definitions": "A level is the Fermi level at which two relaxed charges are equal in energy, whatever barrier lies between them. A vertical level keeps the atoms of its first charge, and has no attraction between electron and hole. Each method's edges are its own highest filled and lowest empty levels of the same cell with nothing added. They can be tail states, and they and the film's own traps can lie on the miscoordinated atoms that a fast quench leaves. U is the level at which a charge gains an electron less that at which it loses one. It is given only at sites where every carrier is on or beside the defect, and the spin on the Ru changes in both steps with no bond between anions made or broken, so its mean needn't be the difference of the mean levels. A carrier counts as spread if under about half of it lies in a sphere of 15 atoms' volume. So small a cell can't hold a shallow, hydrogen-like state. A state with no unpaired electron is spin-restricted. Each method has its own state of each charge, which is the lowest that it found, except that one with a spread carrier has to be 0.7 eV lower to count, and one with a carrier trapped elsewhere 0.5 eV. Charges that weren't tried can be lower, as the film itself can trap further carriers. A bond is any contact within 0.45 Å of the covalent radii's sum that no third atom bridges at over 80°. Formation energies have the Fermi level at the method's own valence edge, and exchange atoms with hcp Ru and hcp Hf. They leave out what the glass itself gained, where undoing the defect shows a gain. If the Ru held all the change, its formal valence would be the charge plus 4. An atom's spin or share is that in its Voronoi cell.", "charges_tried": ["+2", "+1", "0", "−1", "−2"], "site": "4 of 6", "place_angstrom": [8.03, 11.08, 7.68], "bonds_of_the_Hf_that_was_there_in_r2scan": "O at 1.95, O at 2.01, N at 2.10, O at 2.14, O at 2.14, O at 2.42 Å", "the_host_cells_atoms_by_number_of_bonds_in_r2scan": {"Hf": {"5": 7, "6": 10, "7": 2, "9": 1}, "N": {"3": 12, "4": 8}, "O": {"2": 21, "3": 29}, "Si": {"4": 19, "5": 1}}, "structure_before_relaxing_made_from_the_r2scan_host": {"lattice_angstrom": [[10.876, -0.064, -0.208], [-0.064, 11.077, -0.252], [-0.207, -0.256, 11.695]], "positions_angstrom": {"Hf1": [4.78, 10.76, 4.33], "Hf2": [4.6, 4.97, 7.13], "Hf3": [8.33, 6.34, 6.22], "Hf4": [5.16, 3.08, 9.85], "Hf5": [0.09, 10.51, 6.63], "Hf6": [8.18, 7.62, 2.85], "Hf7": [7.34, 10.61, 2.22], "Hf8": [6.65, -0.38, 10.93], "Hf9": [1.3, 1.28, 0.93], "Hf10": [2.22, 3.99, 10.44], "Hf11": [4.92, 8.63, 1.07], "Hf12": [3.78, 6.69, 9.64], "Hf13": [10.32, 2.46, 8.62], "Hf14": [0.69, 7.73, 10.58], "Hf15": [10.52, 0.1, 3.29], "Hf16": [7.01, 2.77, 0.82], "Hf17": [1.5, 6.82, 6.31], "Hf18": [4.77, 5.28, 1.6], "Hf19": [4.99, 7.99, 6.64], "N20": [1.23, 8.74, 6.93], "N21": [5.94, 4.15, 11.49], "N22": [5.22, 6.91, -0.14], "N23": [10.38, 5.94, 6.03], "N24": [1.42, 2.44, 9.31], "N25": [2.34, 0.2, 10.92], "N26": [2.92, 3.88, 3.04], "N27": [2.6, 6.42, 4.58], "N28": [2.5, 8.68, 9.62], "N29": [9.64, 3.83, 10.02], "N30": [3.97, 4.68, 9.17], "N31": [8.99, 10.16, 6.06], "N32": [3.35, 6.75, 7.4], "N33": [7.63, 6.15, 10.36], "N34": [4.21, 8.77, 4.86], "N35": [0.73, 7.76, 0.91], "N36": [2.93, 9.2, 0.6], "N37": [7.1, 5.98, 1.68], "N38": [9.95, 5.52, 0.33], "N39": [0.99, 3.45, 0.55], "O40": [4.41, 1.54, 3.95], "O41": [8.0, 5.79, 4.16], "O42": [3.06, 1.56, 1.74], "O43": [8.05, 7.36, 7.91], "O44": [10.43, 0.84, 11.08], "O45": [8.97, 2.98, 0.71], "O46": [1.92, 6.05, 10.22], "O47": [5.91, 6.26, 6.28], "O48": [10.16, 6.56, 9.58], "O49": [6.83, 10.48, 4.31], "O50": [2.95, 5.06, 0.72], "O51": [0.26, 1.72, 2.59], "O52": [1.83, -0.13, 8.32], "O53": [3.73, 4.13, 5.65], "O54": [3.91, 1.2, 8.81], "O55": [4.19, 7.27, 2.45], "O56": [6.6, 0.81, 1.16], "O57": [8.64, 1.17, 3.49], "O58": [5.48, 5.11, 3.51], "O59": [5.2, 10.19, 2.43], "O60": [0.64, 0.15, 5.17], "O61": [4.99, 0.52, 6.43], "O62": [2.11, 8.69, 3.16], "O63": [3.95, 9.69, 7.68], "O64": [9.67, 3.47, 4.57], "O65": [7.55, 3.47, 2.97], "O66": [4.72, 9.78, 11.01], "O67": [9.97, 7.06, 2.67], "O68": [0.77, 10.41, 1.72], "O69": [10.16, 0.51, 8.09], "O70": [6.14, -0.03, 8.81], "O71": [5.58, 7.3, 8.75], "O72": [7.81, 8.03, 4.84], "O73": [7.32, 2.53, 5.41], "O74": [7.0, 8.71, 1.55], "O75": [5.14, 3.16, 1.84], "O76": [10.6, 3.35, 6.96], "O77": [6.58, 9.43, 6.66], "O78": [10.43, 9.32, 10.37], "O79": [1.26, 4.31, 5.27], "O80": [3.6, 2.69, 10.92], "O81": [8.03, 4.54, 6.93], "O82": [9.02, 9.62, 2.91], "O83": [6.49, 1.7, 10.66], "O84": [7.12, 8.82, 10.09], "O85": [5.87, 3.34, 7.69], "O86": [8.47, -0.17, 9.84], "O87": [0.91, 5.44, 2.44], "O88": [8.6, 10.68, 0.28], "O89": [8.11, 2.01, 7.83], "Si90": [10.18, 3.81, 0.02], "Si91": [-0.07, 6.49, 1.67], "Si92": [9.51, 10.56, 10.77], "Si93": [2.67, 4.69, 4.55], "Si94": [1.86, 4.35, 1.74], "Si95": [8.36, 2.63, 4.15], "Si96": [4.78, 0.11, 7.95], "Si97": [7.03, 5.05, 3.13], "Si98": [7.62, 9.53, 5.4], "Si99": [3.04, 9.82, 10.88], "Si100": [2.33, 9.36, 8.07], "Si101": [9.25, 5.5, 10.38], "Si102": [1.62, 9.0, 1.64], "Si103": [3.32, 7.76, 3.81], "Si104": [7.16, 7.45, 9.27], "Si105": [10.62, 4.28, 5.64], "Si106": [7.31, 3.11, 6.94], "Si107": [6.72, 6.01, -0.08], "Si108": [2.34, 1.04, 9.47], "Si109": [3.94, 2.45, 2.72], "Ru110": [8.03, 11.08, 7.68]}}, "gap_in_hse06_ev": 4.31, "gap_in_r2scan_ev": 3.32, "levels": [{"charges": "+2/+1", "above_valence_edge_in_hse06_ev": 0.25, "below_conduction_edge_in_hse06_ev": 4.06, "above_valence_edge_in_r2scan_ev": 0.2, "notes_on_hse06": ["Here a carrier lies mainly on the film's atoms beyond the defect's first neighbours at charge +2 and +1, in a trap that the film has anyway or that the defect made."]}, {"charges": "+1/0", "above_valence_edge_in_hse06_ev": 0.91, "below_conduction_edge_in_hse06_ev": 3.4, "above_valence_edge_in_r2scan_ev": -0.01, "notes_on_hse06": ["Here a carrier lies mainly on the film's atoms beyond the defect's first neighbours at charge +1, in a trap that the film has anyway or that the defect made."]}, {"charges": "0/−1", "above_valence_edge_in_hse06_ev": 2.01, "below_conduction_edge_in_hse06_ev": 2.3, "above_valence_edge_in_r2scan_ev": 1.45}, {"charges": "−1/−2", "above_valence_edge_in_hse06_ev": 2.83, "below_conduction_edge_in_hse06_ev": 1.48, "above_valence_edge_in_r2scan_ev": 2.26}], "vertical_levels": [{"from_charge": "0", "to_charge": "−1", "above_valence_edge_in_hse06_ev": 3.5, "below_conduction_edge_in_hse06_ev": 0.81}, {"from_charge": "−1", "to_charge": "0", "above_valence_edge_in_hse06_ev": 0.67, "below_conduction_edge_in_hse06_ev": 3.64}, {"from_charge": "−1", "to_charge": "−2", "above_valence_edge_in_hse06_ev": 4.29, "below_conduction_edge_in_hse06_ev": 0.02}, {"from_charge": "−2", "to_charge": "−1", "above_valence_edge_in_hse06_ev": 1.82, "below_conduction_edge_in_hse06_ev": 2.5}], "u_by_charge_in_hse06_ev": {"−1": 0.82}, "states_in_hse06": [{"charge": "+2", "unpaired_electrons": 2, "carriers": "some trapped elsewhere in the film", "lowest_of_the_charges_tried_at_fermi_levels": "below 0.25 eV", "formation_energy_in_r2scan_ev": 7.93, "correction_included_in_hse06_ev": 0.33, "bonds_of_the_added_Ru": "N at 1.76, O at 1.80, O at 1.89, O at 1.96, O at 2.06 Å", "atoms_with_most_spin": [{"atom": "N25", "spin": 0.83, "from_the_added_atom_angstrom": 5.7, "bonds": "Si at 1.73, Si at 1.76, Hf at 2.46 Å"}, {"atom": "Ru110", "spin": 0.71}, {"atom": "N31", "spin": 0.1, "from_the_added_atom_angstrom": 1.8, "bonds": "Si at 1.76, Ru at 1.76, Hf at 2.29 Å"}], "unpaired_electrons_tried_in_either_method": [0, 2], "starts": {"HSE06": 2, "r²SCAN": 17}, "largest_force_ev_per_angstrom": 0.009, "relaxed_positions_of_atoms_that_moved_over_0.15_angstrom": {"Hf2": [4.46, 4.9, 7.14], "Hf5": [0.14, 10.53, 6.89], "Hf9": [1.2, 1.38, 1.07], "Hf13": [10.39, 2.68, 8.54], "Hf19": [4.78, 7.87, 6.57], "N20": [1.24, 8.8, 7.12], "N31": [8.75, 10.28, 6.5], "N32": [3.22, 6.66, 7.5], "N34": [4.04, 8.8, 4.82], "N35": [0.66, 7.9, 0.79], "N36": [3.0, 9.27, 0.74], "O40": [4.24, 1.47, 3.9], "O42": [3.06, 1.64, 1.6], "O47": [5.72, 6.16, 6.25], "O50": [3.06, 4.92, 0.6], "O51": [0.25, 1.77, 2.74], "O52": [1.87, -0.05, 8.47], "O53": [3.51, 4.06, 5.7], "O54": [4.07, 1.15, 8.76], "O60": [0.44, 0.04, 5.35], "O62": [1.95, 8.58, 3.14], "O69": [10.2, 0.69, 8.17], "O70": [6.34, -0.03, 8.66], "O72": [8.15, 8.17, 4.99], "O76": [10.8, 3.46, 6.87], "O77": [6.31, 9.14, 6.59], "O78": [10.48, 9.36, 10.12], "O79": [1.11, 4.23, 4.87], "O80": [3.49, 2.41, 10.67], "O87": [1.09, 5.64, 2.27], "O88": [8.64, 10.57, 0.16], "O89": [8.22, 2.13, 7.8], "Si96": [4.92, 0.05, 7.88], "Si98": [7.46, 9.5, 5.58], "Si100": [2.39, 9.46, 8.19], "Si108": [2.58, 1.28, 9.58], "Ru110": [8.23, 11.34, 7.81]}}, {"charge": "+1", "unpaired_electrons": 1, "carriers": "some trapped elsewhere in the film", "lowest_of_the_charges_tried_at_fermi_levels": "above 0.25 eV and below 0.91 eV", "formation_energy_in_r2scan_ev": 8.13, "correction_included_in_hse06_ev": 0.03, "bonds_of_the_added_Ru": "O at 1.82, N at 1.85, O at 1.90, O at 2.00, O at 2.14 Å", "atoms_with_most_spin": [{"atom": "N25", "spin": 0.83, "from_the_added_atom_angstrom": 5.7, "bonds": "Si at 1.73, Si at 1.77, Hf at 2.44 Å"}], "other_minima": [{"uncorrected_energy_over_this_in_hse06_ev": 0.39, "unpaired_electrons": 3}, {"uncorrected_energy_over_this_in_hse06_ev": 0.52, "unpaired_electrons": 1, "carriers": "on or beside the defect"}], "unpaired_electrons_tried_in_either_method": [1, 3], "starts": {"HSE06": 3, "r²SCAN": 17}, "largest_force_ev_per_angstrom": 0.044, "relaxed_positions_of_atoms_that_moved_over_0.15_angstrom": {"Hf5": [0.09, 10.53, 6.82], "Hf9": [1.2, 1.37, 1.06], "Hf13": [10.39, 2.66, 8.55], "Hf19": [4.8, 7.9, 6.57], "N20": [1.24, 8.79, 7.11], "N31": [8.82, 10.26, 6.44], "N32": [3.22, 6.66, 7.49], "N34": [4.05, 8.8, 4.82], "N35": [0.67, 7.88, 0.81], "N36": [3.0, 9.27, 0.74], "O40": [4.26, 1.47, 3.91], "O42": [3.05, 1.64, 1.61], "O47": [5.72, 6.18, 6.24], "O50": [3.05, 4.93, 0.62], "O52": [1.87, -0.05, 8.49], "O53": [3.54, 4.07, 5.7], "O54": [4.06, 1.16, 8.76], "O60": [0.5, 0.05, 5.29], "O62": [1.96, 8.59, 3.14], "O69": [10.26, 0.72, 8.08], "O70": [6.3, -0.07, 8.71], "O72": [8.09, 8.16, 4.96], "O76": [10.79, 3.53, 6.92], "O77": [6.32, 9.17, 6.58], "O78": [10.51, 9.37, 10.19], "O79": [1.12, 4.25, 4.93], "O80": [3.5, 2.41, 10.68], "O87": [1.07, 5.61, 2.3], "O89": [8.24, 2.19, 7.83], "Si96": [4.91, 0.04, 7.9], "Si98": [7.51, 9.54, 5.6], "Si100": [2.37, 9.46, 8.19], "Si108": [2.56, 1.27, 9.56], "Ru110": [8.24, 11.38, 7.8]}}, {"charge": "0", "unpaired_electrons": 0, "carriers": "on or beside the defect", "lowest_of_the_charges_tried_at_fermi_levels": "above 0.91 eV and below 2.01 eV", "formation_energy_in_r2scan_ev": 8.12, "bonds_of_the_added_Ru": "O at 1.82, N at 1.85, O at 1.89, O at 2.00, O at 2.18 Å", "other_minima": [{"uncorrected_energy_over_this_in_hse06_ev": 0.47, "unpaired_electrons": 2}, {"uncorrected_energy_over_this_in_hse06_ev": 0.84, "unpaired_electrons": 2, "carriers": "some trapped elsewhere in the film"}, {"uncorrected_energy_over_this_in_hse06_ev": 0.99, "unpaired_electrons": 4}], "unpaired_electrons_tried_in_either_method": [0, 2, 4], "starts": {"HSE06": 5, "r²SCAN": 15}, "largest_force_ev_per_angstrom": 0.022, "relaxed_positions_of_atoms_that_moved_over_0.15_angstrom": {"Hf19": [4.8, 7.9, 6.54], "N31": [8.8, 10.26, 6.4], "N32": [3.25, 6.65, 7.44], "N34": [4.08, 8.81, 4.8], "O60": [0.48, 0.05, 5.21], "O69": [10.27, 0.65, 8.04], "O70": [6.26, -0.05, 8.71], "O72": [8.05, 8.17, 4.93], "O76": [10.69, 3.5, 6.99], "O77": [6.31, 9.2, 6.57], "O86": [8.47, -0.3, 9.76], "O89": [8.26, 2.16, 7.86], "Si98": [7.49, 9.56, 5.58], "Ru110": [8.24, 11.35, 7.79]}}, {"charge": "−1", "unpaired_electrons": 1, "carriers": "on or beside the defect", "lowest_of_the_charges_tried_at_fermi_levels": "above 2.01 eV and below 2.83 eV", "formation_energy_in_r2scan_ev": 9.56, "correction_included_in_hse06_ev": 0.26, "bonds_of_the_added_Ru": "O at 1.92, N at 1.95, O at 2.01, O at 2.03, O at 2.27 Å", "atoms_with_most_spin": [{"atom": "Ru110", "spin": 0.77}], "other_minima": [{"uncorrected_energy_over_this_in_hse06_ev": 0.12, "unpaired_electrons": 3}, {"uncorrected_energy_over_this_in_hse06_ev": 1.0, "unpaired_electrons": 5}], "unpaired_electrons_tried_in_either_method": [1, 3, 5], "starts": {"HSE06": 3, "r²SCAN": 20}, "largest_force_ev_per_angstrom": 0.021, "relaxed_positions_of_atoms_that_moved_over_0.15_angstrom": {"Hf19": [4.81, 7.92, 6.54], "N31": [8.88, 10.06, 6.27], "N34": [4.09, 8.81, 4.79], "O60": [0.54, 0.03, 5.16], "O69": [10.28, 0.68, 7.89], "O73": [7.41, 2.43, 5.54], "O76": [10.66, 3.52, 7.02], "O77": [6.3, 9.22, 6.53], "O78": [10.44, 9.38, 10.22], "O86": [8.47, 0.01, 9.81], "O89": [8.21, 2.22, 8.07], "Si98": [7.5, 9.52, 5.53], "Ru110": [8.27, 11.28, 7.65]}}, {"charge": "−2", "unpaired_electrons": 2, "carriers": "on or beside the defect", "lowest_of_the_charges_tried_at_fermi_levels": "above 2.83 eV", "formation_energy_in_r2scan_ev": 11.82, "correction_included_in_hse06_ev": 0.78, "bonds_of_the_added_Ru": "N at 2.04, O at 2.04, O at 2.10, O at 2.28, O at 2.29 Å", "atoms_with_most_spin": [{"atom": "Ru110", "spin": 1.69}], "other_minima": [{"uncorrected_energy_over_this_in_hse06_ev": 0.23, "unpaired_electrons": 2}, {"uncorrected_energy_over_this_in_hse06_ev": 0.43, "unpaired_electrons": 0}, {"uncorrected_energy_over_this_in_hse06_ev": 0.56, "unpaired_electrons": 4}], "unpaired_electrons_tried_in_either_method": [0, 2, 4], "starts": {"HSE06": 4, "r²SCAN": 18}, "largest_force_ev_per_angstrom": 0.033, "relaxed_positions_of_atoms_that_moved_over_0.15_angstrom": {"Hf8": [6.49, -0.38, 10.65], "Hf15": [10.48, 0.09, 3.1], "Hf19": [4.84, 7.94, 6.55], "N31": [8.86, 10.14, 6.28], "O44": [10.57, 0.91, 11.13], "O56": [6.82, 0.67, 0.97], "O60": [0.42, 0.06, 5.1], "O61": [4.77, 0.51, 6.38], "O68": [0.97, 10.46, 1.73], "O69": [10.31, 0.54, 8.12], "O70": [6.12, -0.11, 8.68], "O77": [6.28, 9.27, 6.54], "O78": [10.42, 9.39, 10.51], "O82": [8.98, 9.56, 3.1], "O86": [8.42, 0.0, 10.37], "O88": [9.22, 10.79, 0.9], "O89": [8.25, 2.23, 8.01], "Si92": [9.6, 10.67, 11.07], "Si98": [7.52, 9.56, 5.55], "Ru110": [8.29, 11.04, 8.02]}}]}